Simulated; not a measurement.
{"formula": "SnTe", "space_group": "Fm-3m", "property": "relaxed structure and ground state", "method": {"name": "PBE0", "program": "dft", "in_general": "The crystal is relaxed with density functional theory in a plane-wave PAW code, using PBE0, a hybrid functional with a quarter of exact exchange, with spin. DFT starts from a learned potential's guess (PET-MAD or PET-OMat) where that lies near the starting structure, and from the starting structure too where the guess goes far. A few collinear magnetic orders are tried wherever a moment survives, and the relaxation keeps the starting symmetry unless such an order lowers it. All this is at 0 K, for perfectly ordered crystals, without zero-point energy, spin–orbit coupling, a Hubbard U or long-range dispersion forces. Here r²SCAN relaxes each crystal first and searches its magnetic orders. PBE0 then relaxes it again on a coarser k-mesh, and its energy is corrected to the usual mesh by the change that r²SCAN shows between the two. In HSE06, where we tested it, that leaves an error of about 2 meV per atom in an insulator, and up to 20 in a metal. Where both functionals give a crystal no moments and a gap of over 0.15 eV, and r²SCAN shows that the coarser mesh displaces its structure, that is corrected in the same way.", "caveats": ["PBE0 is meant for wide gaps. In our tests, those that it put under 5 eV were 0.5 eV too wide on average, though ZnO's and AgCl's were a little too narrow.", "Spin–orbit coupling, which is left out, may narrow this gap. In our tests on 257 tellurides, pooled over methods from PBE and r²SCAN to hybrids and G₀W₀, it took 0.2 eV off the gap in the median, and up to 0.6."]}, "structure": {"cell": {"a": 6.37}, "sites": [["Sn", "4a", 0, 0, 0], ["Te", "4b", 0.5, 0.5, 0.5]], "relaxed_in": "PBE0", "starting_structure": "a measured one from the Crystallography Open Database", "before_relaxation": {"space_group": "Fm-3m", "cell": {"a": 6.32}, "sites": [["Sn", "4a", 0, 0, 0], ["Te", "4b", 0.5, 0.5, 0.5]]}}, "values": {"volume_Å3_per_atom": 32.3, "density_g_per_cm3": 6.33, "formation_energy_eV_per_atom": -0.261, "band_gap_eV": 0.73, "least_direct_gap_eV": 0.73, "magnetic_order": "none"}, "measured": ["Measured at an unlisted temperature: a = 6.320 Å (Russian Journal of Inorganic Chemistry 31, 729, 1986; COD 4031692). The relaxed volume is 2.4% larger."], "notes_on_the_results": {"notes": ["Relaxed SnTe: space group Fm-3m, 2 atoms in the primitive cell, 32.30 Å³ per atom, 6.33 g/cm³", "Neighbours: Sn has 6 Te at 3.18 Å [SnTe₆ octahedron]. Te has 6 Sn at 3.18 Å.", "Formation energy: −0.261 eV per atom, from grey Sn (space group Fd-3m) and trigonal Te (space group P3_121).", "Magnetism: no moments.", "r²SCAN had relaxed the crystal to 32.30 Å³ per atom.", "Band gap (PBE0): 0.73 eV, direct, at L. Spin–orbit coupling, which is left out, may narrow this gap. In our tests on 257 tellurides, pooled over methods from PBE and r²SCAN to hybrids and G₀W₀, it took 0.2 eV off the gap in the median, and up to 0.6. On this structure r²SCAN's gap is 0.13 eV, and direct. PBE0 is meant for wide gaps. In our tests, those that it put under 5 eV were 0.5 eV too wide on average, though ZnO's and AgCl's were a little too narrow."]}, "run_times": {"this_calculation": ["r²SCAN single point, 3 runs (2 atoms): from 2 s (5×5×5 k-mesh, spin-polarised) to 6 s (5×5×5 k-mesh) on 4 vCPUs (Intel Xeon), summing to 10 s.", "r²SCAN relaxation (2 atoms, 7×7×7 k-mesh, 4 steps): 4 s on 4 vCPUs (Intel Xeon).", "PBE0 relaxation (2 atoms, 5×5×5 k-mesh, 2 steps): 8 s on 16 vCPUs (Intel Xeon).", "r²SCAN single point with band energies, 3 runs (2 atoms, 7×7×7 k-mesh): from 1 s (bands at 3 k-points) to 8 s (bands at 15 k-points) on 4 vCPUs (Intel Xeon), summing to 11 s.", "PBE0 single point (2 atoms, 6×6×6 k-mesh): 15 s on 16 vCPUs (Intel Xeon).", "PBE0 single point with band energies, 2 runs (2 atoms, 6×6×6 k-mesh): 11 s (bands at 3 k-points) and 12 s (bands at 2 k-points) on 16 vCPUs (Intel Xeon).", "Together these used 14 vCPU-minutes."]}}